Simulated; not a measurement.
{"formula": "Ag5Au5Zn2", "space_group": "C2/m", "property": "orbital make-up of the electronic states", "method": {"name": "r²SCAN, with Löwdin's projections of the states", "program": "our DFT code", "known_error": "In our tests on 61 crystals, our DFT code and VASP agreed within 0.05 eV on a centre and 1 point on a share nine times in ten, but another choice of orbitals often changes a share by 10 to 60% of itself, and typically moves a centre by 0.1 eV, or by 0.3 for an early metal's d and 0.7 for a metal's p."}, "notes": ["Our DFT code projects the states on free atoms' orbitals, made orthogonal by Löwdin's method, and our own script averages over energy, so counts and shares are approximate.", "A shell's centre is the mean energy of the middle 80% of its filled states, over all its element's atoms, and its marks are the means around their 10% and 90% points. Its count includes its share of the bonds, so a formally empty shell has one too.", "In our tests against measurement (in arXiv:1505.05245 and arXiv:2007.11150), r²SCAN put the d states of Zn and Cd 1.6 to 3.2 eV too high.", "Energies are from the Fermi level, and states are counted down to −12 eV, or −17 for Zn 3d. A shell may have gaps between its marks, so its centre is a mean and needn't be a level. Weight in a distant band can pull a mark far out, and the centre too.", "Densities of states are of both spins, and are converged to about 5%, except beside narrow peaks and in dips. Those at the Fermi level are averaged over about 0.1 eV, so beside a steep edge they take in its tail.", "These states are calculated without spin–orbit coupling, which would split Au 5d."], "caution": "Some of these results are doubtful; see the notes after them.", "structure": {"cell": {"a": 12.369, "b": 4.191, "c": 8.774, "beta": 117.24}, "sites": [["Ag", "2a", 0, 0, 0], ["Ag", "4i", 0.0871, 0, 0.7566], ["Ag", "4i", 0.1687, 0, 0.4978], ["Au", "2d", 0, 0.5, 0.5], ["Au", "4i", 0.2506, 0, 0.2268], ["Au", "4i", 0.4196, 0, 0.7571], ["Zn", "4i", 0.3377, 0, 0.9959]], "relaxed_in": "r²SCAN", "starting_structure": "a calculated one from the Alexandria database"}, "values": {"filled_shells": {"Ag 4d": {"electrons_per_atom": 9.9, "centre_eV": -4.81, "lower_mark_eV": -6.3, "upper_mark_eV": -3.2}, "Au 5d": {"electrons_per_atom": 9.8, "centre_eV": -4.57, "lower_mark_eV": -6.4, "upper_mark_eV": -2.9}, "Zn 3d": {"electrons_per_atom": 10.0, "centre_eV": -7.78, "lower_mark_eV": -8.0, "upper_mark_eV": -6.8}}, "states_at_the_fermi_level_per_eV_per_atom": 0.26, "mean_states_per_eV_per_atom_in_ranges_from_the_fermi_level": {"−1.5 to 0 eV": 0.26, "−0.3 to 0 eV": 0.26, "0 to 0.3 eV": 0.26, "0 to 1.5 eV": 0.26}, "shares_at_the_fermi_level_percent": {"Au 5d": 11, "Ag 4d": 7, "the rest": 81}, "states_at_the_fermi_level_per_eV_per_atom_of_its_element": {"Ag 4d": 0.043, "Au 5d": 0.07, "Zn 3d": 0.005}}, "ground_state": {"method": "r²SCAN", "program": "our DFT code", "energy_above_hull_meV_per_atom": 22, "magnetic_order": "none"}, "notes_on_the_results": {"notes": ["Within 1.5 eV of the Fermi level the density of states, per eV and atom and averaged over about 0.1 eV, is highest (0.27) at −0.25 eV. Within 1.5 eV of the Fermi level it is lowest (0.23) at the lower end of that range.", "The rest of the states lies in shells that aren't named, such as most elements' outer s, or in no orbital, as between the atoms. At the Fermi level it is so large that the named shells are a poor description. Most metals' empty p shells aren't projected on, so their neighbours' counts and shares take in part of that weight."]}, "run_times": {"this_property": ["Our DFT code, r²SCAN single point with density of states (12 atoms, 10×10×10 k-mesh, 18×18×18 k-mesh for the density of states): 4.2 min on 16 vCPUs (AMD EPYC)."]}}